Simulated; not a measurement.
{"formula": "AgTi2(PO4)3", "space_group": "R-3c", "property": "surface energy and band edges", "of": {"face": "(0 1 -1 2)", "termination": "half a plane of Ag, with O at 0.08 Å beneath it as cut"}, "method": {"name": "r²SCAN on a slab", "program": "dft"}, "notes": ["The cut leaves half of one plane on each side, and a face that ends in a whole plane can have very different values.", "The cut breaks 7.9 Ag–O (2.52 Å) and 5.3 Ti–O (1.97 Å) bonds per nm², for the two new faces together.", "The slab is bare and stoichiometric. A learned potential (PET-OMat) chose its cut and starting positions, from which r²SCAN relaxed it.", "The remaining notes are on the crystal's structure and ground state.", "r²SCAN puts Cu's and Ag's filled d levels too high, so such a compound's gap is typically 0.8 to 1.5 eV too narrow, and can close."], "caution": "Some of these results are doubtful; see the notes after them.", "values": {"surface_energy_J_per_m2": null, "ionisation_energy_eV": null, "electron_affinity_eV": null}, "structure": {"cell": {"a": 8.536, "c": 22.074}, "sites": [["Ag", "6b", 0, 0, 0], ["Ti", "12c", 0, 0, 0.1455], ["P", "18e", 0.2859, 0, 0.25], ["O", "36f", 0.0269, 0.1981, 0.1935], ["O", "36f", 0.0285, 0.1935, 0.9098]], "relaxed_in": "r²SCAN", "starting_structure": "a calculated one from the Materials Cloud three-dimensional crystals database, as copied in the data set Massive Atomic Diversity", "slab": {"atoms": 72, "thickness_A": 12.3, "surface_cell": {"a": 8.54, "b": 8.86, "gamma": 90.0}}}, "ground_state": {"method": "r²SCAN", "program": "dft", "energy_above_hull_meV_per_atom": 0, "magnetic_order": "none"}, "notes_on_the_results": {"notes": ["More than 3.5 Å below the face, neighbouring atoms move 0.5 Å against each other as the slab relaxes, so it may no longer be a piece of this crystal. So its figures are unreliable, and none is given as a value."], "on_the_method": {"known_error": "None applies, since it gives no value."}}, "run_times": {"this_property": ["The learned potential PET-OMat, first guess at the structure, which DFT may not use (36 atoms): 12 s on 4 vCPUs (AMD EPYC).", "The learned potential PET-OMat, screening and relaxations of candidate slabs, 4 runs: from 5.6 min (at most 128 atoms, 1 face) to 16 min (at most 200 atoms, 5 faces) on 16 vCPUs (AMD EPYC), summing to 44 min.", "r²SCAN relaxation in a fixed cell, 5 runs (4 k-points, cell with vacuum): from 80 s (72 atoms, 10 steps) to 5.2 min (180 atoms, 9 steps) on 16 vCPUs (Intel Xeon), summing to 13 min.", "r²SCAN single point, 7 runs (cell with vacuum): from 27 s (108 atoms, 2 k-points) to 2.9 min (180 atoms, 6 k-points) on 16 vCPUs (Intel Xeon), summing to 9.0 min.", "r²SCAN single point, 3 runs (36 atoms, 36 k-points): 35 to 81 s each on 4 vCPUs (Intel Xeon), summing to 2.6 min.", "r²SCAN single point with band energies, 2 runs (180 atoms, 6 k-points, cell with vacuum): 3.5 min (bands at 14 k-points) and 4.4 min (bands at 17 k-points) on 16 vCPUs (Intel Xeon).", "r²SCAN single point with band energies, 2 runs (36 atoms, bands at 1 k-point): 15 s (16 k-points) and 17 s (25 k-points) on 4 vCPUs (Intel Xeon).", "HSE06 single point with band energies (36 atoms, 25 k-points, bands at 1 k-point): 53 s on 16 vCPUs (AMD EPYC).", "HSE06 single point, 2 runs (108 atoms, 2 k-points, cell with vacuum): 2.5 to 2.7 min each on 16 vCPUs (Intel Xeon).", "Together these used 21 vCPU-hours.", "These runs were for 3 cuts of its faces together."]}}